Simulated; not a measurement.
{"pair": "Br–Mo", "atomic_numbers": [35, 42], "series": ["Short-range repulsion between Br and another atom", "Short-range repulsion between Mo and another atom"], "about": "The energy of two neutral atoms as they're pushed together, over that of the separate atoms in the same method. It sets how an ion scatters and slows in plasma etching, sputtering and implantation. Each value is that of the lowest electronic state found with the nuclei at rest. A real collision can be too fast to stay in that state, and can eject electrons, and in a solid the neighbours change the last few eV.", "method": "All-electron calculations in PySCF, spin-unrestricted, with scalar relativity (spin-free X2C), Gaussian nuclei, density fitting and no spin–orbit coupling. The basis is Dyall's uncontracted all-electron triple-zeta one, to which we added even-tempered diffuse functions, and d and f functions in its gaps. It has no counterpoise correction. Of the functionals, r²SCAN is the main one, and only ωB97M-V has a term for dispersion.", "search": "At each distance r²SCAN searched the spins and the numbers of filled σ, π, δ and φ orbitals, in the like double-zeta basis, with real orbitals and the symmetry C2v. It moved one electron at a time, tried the neighbouring distances' configurations and orbitals, and tried opposite spins on the two atoms. The other methods ranked up to twelve of its configurations within 2 eV of its lowest, in that basis. Its own lowest few and each of theirs were then run in the triple-zeta basis, where each method gives its lowest. They all start from r²SCAN's orbitals, so they can miss a state that it puts higher or lacks, as where Hartree–Fock would part the two spins further, or slide into another of the same symmetry. No solution's stability was tested, so one may be a saddle point, and too high. For each free atom, up to eight within 2 eV were run in every method. A d-block atom was also run from every high-spin filling of its s and d orbitals, and of their hybrids. Under about 100 eV, Hartree–Fock then made a like search of its own for the pair, and gives the lower of its two results. MP2 and CCSD(T) weren't run on that search's states.", "correlated_methods": "CCSD(T) is unrestricted MP2 in the triple-zeta basis, plus the difference between CCSD(T) and MP2 in the double-zeta one, without its highest empty orbitals. For the pair it's the lowest over the configurations that are lowest in r²SCAN, ωB97M-V or MP2. A run with an amplitude over 0.6 has broken down, and isn't counted, for the pair or for an atom. CCSD(T) also needs the same Hartree–Fock determinant in both bases. So under 100 eV it isn't given where a jump in the difference between their MP2 correlation energies suggests otherwise, as at about 0.2% of points. MP2 and CCSD(T) correlate the outer 31 of the 77 electrons, and are given only at distances where a gap still lies between those and the rest. In MP2 tests of four heavy pairs that freeze shallow shells, that raised the repulsion by up to 4% at 20 to 110 eV, and by up to 16% at a few eV.", "formulas": "ZBL, Kr–C and Molière aren't calculations of this pair. They're the general screened Coulomb formulas that simulators of sputtering and implantation use, with the last two on Firsov's screening length, as in SDTrimSP's manual (Mutzke et al., report IPP 2019-02).", "numerical_checks": "A sample of 89 pairs was searched again, about twice as widely. Atoms with open d shells are the hardest to search, and there is one such atom in 39 of those pairs, and two in 14. Of the sample's 1845 distances, the second search was over 0.05 eV lower at 5 (at worst by 0.08 eV, for Mg–La at 2.2 Å, or 4% of its energy of 2.11 eV), and the first at 4 (at worst by 0.12 eV, for Br–Zr at 2 Å, or 7.1% of its energy of -1.67 eV). At 24 test geometries of 12 pairs, a much finer grid, exact integrals on the same density, and dropping fewer nearly dependent functions each moved r²SCAN's repulsion by at most 0.004 eV, and at most 0.7%.", "lab_check": "This sort of pair hasn't been checked against measurements, which we have only for pairs of noble gases. Pairs of noble gases missed our check against 26 curves of 14 pairs, which were fitted to the scattering of fast beams between 1954 and 1974, and mostly come from one review (Leonas, Sov. Phys. Usp. 15, 266 (1973)). At the middles of those curves, from 0.4 to 78 eV, r²SCAN's closest approach is off by a mean 5.4% (the mark was 5%, the signed mean is +3.7% and the worst 13%), CCSD(T)'s by 5.4% and the ZBL formula's by 9.7%. In its changes between pairs, of a mean 0.61 Å, r²SCAN is off by 21% (the mark was a third), with the right sign in 219 of the 222 over 0.1 Å.", "free_atoms_in_r²SCAN": {"Br": {"spin": 1, "highest_filled_level_eV": -7.75}, "Mo": {"spin": 6, "highest_filled_level_eV": -4.82}}, "energies_eV": [{"distance_Å": 0.3, "r²SCAN": 9214.1, "LDA": 9190.4, "PBE0": 9209.9, "ωB97M-V": 9214.8, "Hartree–Fock": 9230.7, "ZBL": 9290.6, "Kr–C": 8988.7, "Molière": 9458.5}, {"distance_Å": 0.35, "r²SCAN": 6143.2, "LDA": 6123.8, "PBE0": 6138.7, "ωB97M-V": 6142.9, "Hartree–Fock": 6153.5, "ZBL": 6244.1, "Kr–C": 6047.6, "Molière": 6645.8}, {"distance_Å": 0.4, "r²SCAN": 4288.6, "LDA": 4272.6, "PBE0": 4285.1, "ωB97M-V": 4288.5, "Hartree–Fock": 4297.6, "ZBL": 4342.3, "Kr–C": 4199.6, "Molière": 4817.6}, {"distance_Å": 0.45, "r²SCAN": 3123.0, "LDA": 3109.2, "PBE0": 3121.2, "ωB97M-V": 3123.8, "Hartree–Fock": 3135.2, "MP2": 3127.7, "CCSD(T)": 3129.2, "ZBL": 3103.4, "Kr–C": 2991.5, "Molière": 3571.2}, {"distance_Å": 0.5, "r²SCAN": 2245.6, "LDA": 2235.3, "PBE0": 2243.9, "ωB97M-V": 2245.9, "Hartree–Fock": 2252.9, "MP2": 2246.6, "CCSD(T)": 2248.1, "ZBL": 2268.0, "Kr–C": 2176.6, "Molière": 2691.1}, {"distance_Å": 0.6, "r²SCAN": 1201.7, "LDA": 1193.9, "PBE0": 1200.7, "ωB97M-V": 1201.9, "Hartree–Fock": 1206.7, "MP2": 1200.6, "CCSD(T)": 1201.9, "ZBL": 1276.2, "Kr–C": 1212.4, "Molière": 1582.2}, {"distance_Å": 0.7, "r²SCAN": 702.6, "LDA": 696.4, "PBE0": 702.0, "ωB97M-V": 702.8, "Hartree–Fock": 707.5, "MP2": 701.4, "CCSD(T)": 702.7, "ZBL": 756.8, "Kr–C": 711.8, "Molière": 960.4}, {"distance_Å": 0.8, "r²SCAN": 437.9, "LDA": 432.8, "PBE0": 437.7, "ωB97M-V": 438.2, "Hartree–Fock": 443.1, "MP2": 437.0, "CCSD(T)": 438.5, "ZBL": 466.6, "Kr–C": 434.5, "Molière": 595.9}, {"distance_Å": 0.9, "r²SCAN": 281.1, "LDA": 276.7, "PBE0": 280.9, "ωB97M-V": 281.3, "Hartree–Fock": 286.7, "MP2": 280.3, "CCSD(T)": 281.7, "ZBL": 296.5, "Kr–C": 273.0, "Molière": 375.8}, {"distance_Å": 1.0, "r²SCAN": 182.4, "LDA": 178.0, "PBE0": 182.1, "ωB97M-V": 182.5, "Hartree–Fock": 188.0, "MP2": 181.2, "CCSD(T)": 182.8, "ZBL": 193.2, "Kr–C": 175.3, "Molière": 240.0}, {"distance_Å": 1.1, "r²SCAN": 118.6, "LDA": 114.5, "PBE0": 118.4, "ωB97M-V": 118.8, "Hartree–Fock": 125.2, "MP2": 116.8, "CCSD(T)": 118.7, "ZBL": 128.7, "Kr–C": 114.4, "Molière": 154.8}, {"distance_Å": 1.2, "r²SCAN": 77.47, "LDA": 73.73, "PBE0": 77.18, "ωB97M-V": 77.38, "Hartree–Fock": 83.46, "MP2": 75.82, "CCSD(T)": 77.39, "ZBL": 87.35, "Kr–C": 75.66, "Molière": 100.7}, {"distance_Å": 1.3, "r²SCAN": 50.28, "LDA": 47.02, "PBE0": 50.05, "ωB97M-V": 50.19, "Hartree–Fock": 55.23, "MP2": 48.94, "CCSD(T)": 50.1, "ZBL": 60.33, "Kr–C": 50.52, "Molière": 65.97}, {"distance_Å": 1.4, "r²SCAN": 32.37, "LDA": 29.4, "PBE0": 32.15, "ωB97M-V": 32.17, "Hartree–Fock": 36.68, "MP2": 31.08, "CCSD(T)": 32.09, "ZBL": 42.34, "Kr–C": 34.0, "Molière": 43.47}, {"distance_Å": 1.5, "r²SCAN": 20.51, "LDA": 17.91, "PBE0": 20.31, "ωB97M-V": 20.27, "Hartree–Fock": 24.21, "MP2": 19.45, "CCSD(T)": 20.29, "ZBL": 30.16, "Kr–C": 23.03, "Molière": 28.79}, {"distance_Å": 1.6, "r²SCAN": 12.25, "LDA": 10.15, "PBE0": 12.23, "ωB97M-V": 12.19, "Hartree–Fock": 15.63, "MP2": 11.59, "CCSD(T)": 12.23, "ZBL": 21.76, "Kr–C": 15.69, "Molière": 19.15}, {"distance_Å": 1.8, "r²SCAN": 2.872, "LDA": 1.427, "PBE0": 2.894, "ωB97M-V": 3.064, "Hartree–Fock": 5.568, "MP2": 2.537, "CCSD(T)": 3.014, "ZBL": 11.74, "Kr–C": 7.37, "Molière": 8.574}, {"distance_Å": 2.0, "r²SCAN": -1.291, "LDA": -2.411, "PBE0": -1.25, "ωB97M-V": -1.17, "Hartree–Fock": 0.806, "MP2": -1.473, "CCSD(T)": -1.177, "ZBL": 6.59, "Kr–C": 3.51, "Molière": 3.886}, {"distance_Å": 2.2, "r²SCAN": -2.928, "LDA": -3.805, "PBE0": -2.881, "ωB97M-V": -2.874, "Hartree–Fock": -1.277, "MP2": -3.021, "CCSD(T)": -2.833, "ZBL": 3.815, "Kr–C": 1.689, "Molière": 1.779}], "closest_approach": {"about": "The turning point of a head-on collision with that energy in the centre-of-mass frame, by interpolating each method's energies.", "values": [{"energy_eV": 1, "distance_Å": {"r²SCAN": 1.87, "LDA": 1.816, "PBE0": 1.871, "ωB97M-V": 1.877, "Hartree–Fock": 1.988, "MP2": 1.858, "CCSD(T)": 1.875, "ZBL": 2.727, "Kr–C": 2.345, "Molière": 2.349}, "formulas'_errors_in_%_of_r²SCAN's_distance": {"ZBL": 45.8, "Kr–C": 25.4, "Molière": 25.6}, "of_the_methods_but_Hartree–Fock": {"spread_in_%_of_r²SCAN's_distance": 3.3, "against_ZBL": "all stop the atoms closer together"}}, {"energy_eV": 3, "distance_Å": {"r²SCAN": 1.796, "LDA": 1.749, "PBE0": 1.796, "ωB97M-V": 1.802, "Hartree–Fock": 1.888, "MP2": 1.784, "CCSD(T)": 1.8, "ZBL": 2.291, "Kr–C": 2.043, "Molière": 2.066}, "formulas'_errors_in_%_of_r²SCAN's_distance": {"ZBL": 27.6, "Kr–C": 13.8, "Molière": 15.0}, "of_the_methods_but_Hartree–Fock": {"spread_in_%_of_r²SCAN's_distance": 3.0, "against_ZBL": "all stop the atoms closer together"}}, {"energy_eV": 10, "distance_Å": {"r²SCAN": 1.635, "LDA": 1.602, "PBE0": 1.635, "ωB97M-V": 1.636, "Hartree–Fock": 1.693, "MP2": 1.626, "CCSD(T)": 1.636, "ZBL": 1.854, "Kr–C": 1.719, "Molière": 1.761}, "formulas'_errors_in_%_of_r²SCAN's_distance": {"ZBL": 13.4, "Kr–C": 5.1, "Molière": 7.7}, "of_the_methods_but_Hartree–Fock": {"spread_in_%_of_r²SCAN's_distance": 2.0, "against_ZBL": "all stop the atoms closer together"}}, {"energy_eV": 30, "distance_Å": {"r²SCAN": 1.417, "LDA": 1.396, "PBE0": 1.415, "ωB97M-V": 1.415, "Hartree–Fock": 1.449, "MP2": 1.408, "CCSD(T)": 1.415, "ZBL": 1.502, "Kr–C": 1.432, "Molière": 1.49}, "formulas'_errors_in_%_of_r²SCAN's_distance": {"ZBL": 6.0, "Kr–C": 1.1, "Molière": 5.1}, "of_the_methods_but_Hartree–Fock": {"spread_in_%_of_r²SCAN's_distance": 1.5, "against_ZBL": "all stop the atoms closer together"}}, {"energy_eV": 100, "distance_Å": {"r²SCAN": 1.14, "LDA": 1.131, "PBE0": 1.139, "ωB97M-V": 1.14, "Hartree–Fock": 1.156, "MP2": 1.136, "CCSD(T)": 1.14, "ZBL": 1.165, "Kr–C": 1.132, "Molière": 1.202}, "formulas'_errors_in_%_of_r²SCAN's_distance": {"ZBL": 2.1, "Kr–C": -0.7, "Molière": 5.4}, "of_the_methods_but_Hartree–Fock": {"spread_in_%_of_r²SCAN's_distance": 0.8, "against_ZBL": "all stop the atoms closer together"}}, {"energy_eV": 300, "distance_Å": {"r²SCAN": 0.885, "LDA": 0.882, "PBE0": 0.885, "ωB97M-V": 0.885, "Hartree–Fock": 0.889, "MP2": 0.885, "CCSD(T)": 0.886, "ZBL": 0.897, "Kr–C": 0.879, "Molière": 0.95}, "formulas'_errors_in_%_of_r²SCAN's_distance": {"ZBL": 1.4, "Kr–C": -0.7, "Molière": 7.3}, "of_the_methods_but_Hartree–Fock": {"spread_in_%_of_r²SCAN's_distance": 0.4, "against_ZBL": "all stop the atoms closer together"}}, {"energy_eV": 1000, "distance_Å": {"r²SCAN": 0.633, "LDA": 0.631, "PBE0": 0.633, "ωB97M-V": 0.633, "Hartree–Fock": 0.634, "MP2": 0.632, "CCSD(T)": 0.633, "ZBL": 0.646, "Kr–C": 0.635, "Molière": 0.692}, "formulas'_errors_in_%_of_r²SCAN's_distance": {"ZBL": 2.0, "Kr–C": 0.4, "Molière": 9.3}, "of_the_methods_but_Hartree–Fock": {"spread_in_%_of_r²SCAN's_distance": 0.2, "against_ZBL": "all stop the atoms closer together"}}, {"energy_eV": 3000, "distance_Å": {"r²SCAN": 0.4562, "LDA": 0.4555, "PBE0": 0.4561, "ωB97M-V": 0.4562, "Hartree–Fock": 0.4568, "MP2": 0.4562, "CCSD(T)": 0.4563, "ZBL": 0.4553, "Kr–C": 0.4496, "Molière": 0.4805}, "formulas'_errors_in_%_of_r²SCAN's_distance": {"ZBL": -0.2, "Kr–C": -1.5, "Molière": 5.3}, "of_the_methods_but_Hartree–Fock": {"spread_in_%_of_r²SCAN's_distance": 0.2, "against_ZBL": "all stop the atoms farther apart"}}]}, "momentum_transfer_cross_section": {"about": "The classical scattering integral of 1 − cos θ over the impact area, at that energy in the centre-of-mass frame, by our own quadrature. A calculated curve counts only where it's positive, so the pair's attraction is left out. The nuclear stopping is the energy that the moving atom loses to one at rest, integrated over the impact area, and so is that area times half its loss in a head-on collision. It's for the elements' mean masses, and leaves out electronic stopping.", "values": [{"energy_eV": 100, "area_Å²": {"r²SCAN": 4.74, "LDA": 4.65, "PBE0": 4.73, "ωB97M-V": 4.73, "Hartree–Fock": 4.88, "MP2": 4.7, "CCSD(T)": 4.73, "ZBL": 4.96, "Kr–C": 4.65, "Molière": 5.17}, "formulas'_errors_in_%_of_r²SCAN's_area": {"ZBL": 4.7, "Kr–C": -1.8, "Molière": 9.0}, "nuclear_stopping": {"Br on Mo": {"energy_in_the_laboratory_eV": 183, "eV_Å²": {"r²SCAN": 431.0, "ZBL": 451.0}}, "Mo on Br": {"energy_in_the_laboratory_eV": 220, "eV_Å²": {"r²SCAN": 517.0, "ZBL": 542.0}}}}, {"energy_eV": 300, "area_Å²": {"r²SCAN": 2.96, "LDA": 2.93, "PBE0": 2.96, "ωB97M-V": 2.96, "Hartree–Fock": 3.01, "MP2": 2.95, "CCSD(T)": 2.97, "ZBL": 3.02, "Kr–C": 2.89, "Molière": 3.33}, "formulas'_errors_in_%_of_r²SCAN's_area": {"ZBL": 1.8, "Kr–C": -2.4, "Molière": 12.4}, "nuclear_stopping": {"Br on Mo": {"energy_in_the_laboratory_eV": 550, "eV_Å²": {"r²SCAN": 808.0, "ZBL": 823.0}}, "Mo on Br": {"energy_in_the_laboratory_eV": 660, "eV_Å²": {"r²SCAN": 970.0, "ZBL": 988.0}}}}, {"energy_eV": 1000, "area_Å²": {"r²SCAN": 1.57, "LDA": 1.56, "PBE0": 1.57, "ωB97M-V": 1.57, "Hartree–Fock": 1.58, "MP2": 1.57, "CCSD(T)": 1.57, "ZBL": 1.62, "Kr–C": 1.57, "Molière": 1.86}, "formulas'_errors_in_%_of_r²SCAN's_area": {"ZBL": 3.3, "Kr–C": -0.1, "Molière": 18.4}, "nuclear_stopping": {"Br on Mo": {"energy_in_the_laboratory_eV": 1833, "eV_Å²": {"r²SCAN": 1430.0, "ZBL": 1470.0}}, "Mo on Br": {"energy_in_the_laboratory_eV": 2201, "eV_Å²": {"r²SCAN": 1710.0, "ZBL": 1770.0}}}}, {"energy_eV": 3000, "area_Å²": {"r²SCAN": 0.829, "LDA": 0.826, "PBE0": 0.828, "ωB97M-V": 0.829, "Hartree–Fock": 0.83, "MP2": 0.829, "CCSD(T)": 0.829, "ZBL": 0.842, "Kr–C": 0.819, "Molière": 0.959}, "formulas'_errors_in_%_of_r²SCAN's_area": {"ZBL": 1.6, "Kr–C": -1.1, "Molière": 15.8}, "nuclear_stopping": {"Br on Mo": {"energy_in_the_laboratory_eV": 5498, "eV_Å²": {"r²SCAN": 2260.0, "ZBL": 2300.0}}, "Mo on Br": {"energy_in_the_laboratory_eV": 6602, "eV_Å²": {"r²SCAN": 2710.0, "ZBL": 2760.0}}}}]}, "electronic_states": {"about": "In r²SCAN. The screening is the energy as a share of the bare nuclei's repulsion. The spin is the excess of electrons with one spin over those with the other, or 2S. Where S² is well over S(S + 1), the determinant mixes several spin states, and its spin needn't be the true ground state's. Other methods' spins are given where their lowest configuration's differs. A dipole is positive if the second atom's end is. The next configuration's energy is over the lowest's, and is given only where one that was run lies within 1 eV. It has to differ in its numbers of σ, π, δ or φ electrons, or of doubly filled orbitals.", "values": [{"distance_Å": 0.3, "screening": 0.131, "electrons": "29 σ, 34 π, 12 δ, 2 φ", "spin": 3, "S²": 4.75, "highest_filled_level_eV": -3.57, "dipole_D": -0.43, "spin_in_other_methods": {"PBE0": 1, "ωB97M-V": 1}, "next_configuration_eV": 0.06, "starts_tried": 16}, {"distance_Å": 0.35, "screening": 0.102, "electrons": "29 σ, 36 π, 12 δ", "spin": 1, "S²": 0.76, "highest_filled_level_eV": -4.26, "dipole_D": -0.93, "starts_tried": 7}, {"distance_Å": 0.4, "screening": 0.081, "electrons": "29 σ, 36 π, 12 δ", "spin": 1, "S²": 0.76, "highest_filled_level_eV": -4.67, "dipole_D": -0.9, "starts_tried": 8}, {"distance_Å": 0.45, "screening": 0.0664, "electrons": "30 σ, 35 π, 12 δ", "spin": 1, "S²": 0.76, "highest_filled_level_eV": -5.34, "dipole_D": 0.58, "next_configuration_eV": 0.49, "starts_tried": 12}, {"distance_Å": 0.5, "screening": 0.053, "electrons": "31 σ, 34 π, 12 δ", "spin": 3, "S²": 3.75, "highest_filled_level_eV": -4.93, "dipole_D": -1.19, "starts_tried": 12}, {"distance_Å": 0.6, "screening": 0.0341, "electrons": "32 σ, 33 π, 12 δ", "spin": 1, "S²": 0.76, "highest_filled_level_eV": -3.7, "dipole_D": -2.5, "spin_in_other_methods": {"Hartree–Fock": 3}, "next_configuration_eV": 0.13, "starts_tried": 13}, {"distance_Å": 0.7, "screening": 0.0232, "electrons": "32 σ, 33 π, 12 δ", "spin": 1, "S²": 0.76, "highest_filled_level_eV": -3.59, "dipole_D": -2.78, "spin_in_other_methods": {"Hartree–Fock": 3}, "next_configuration_eV": 0.18, "starts_tried": 12}, {"distance_Å": 0.8, "screening": 0.0165, "electrons": "31 σ, 34 π, 12 δ", "spin": 3, "S²": 3.76, "highest_filled_level_eV": -4.14, "dipole_D": -1.65, "spin_in_other_methods": {"LDA": 1}, "next_configuration_eV": 0.32, "starts_tried": 13}, {"distance_Å": 0.9, "screening": 0.012, "electrons": "31 σ, 34 π, 12 δ", "spin": 3, "S²": 3.76, "highest_filled_level_eV": -4.32, "dipole_D": -1.15, "spin_in_other_methods": {"LDA": 1}, "next_configuration_eV": 0.58, "starts_tried": 13}, {"distance_Å": 1.0, "screening": 0.00862, "electrons": "31 σ, 34 π, 12 δ", "spin": 3, "S²": 3.76, "highest_filled_level_eV": -4.19, "dipole_D": -0.39, "spin_in_other_methods": {"LDA": 1, "MP2": 1, "CCSD(T)": 1}, "next_configuration_eV": 0.15, "starts_tried": 17}, {"distance_Å": 1.1, "screening": 0.00616, "electrons": "33 σ, 32 π, 12 δ", "spin": 1, "S²": 0.75, "highest_filled_level_eV": -3.75, "dipole_D": -2.25, "spin_in_other_methods": {"Hartree–Fock": 3}, "next_configuration_eV": 0.34, "starts_tried": 22}, {"distance_Å": 1.2, "screening": 0.00439, "electrons": "33 σ, 32 π, 12 δ", "spin": 1, "S²": 0.75, "highest_filled_level_eV": -3.8, "dipole_D": -1.21, "spin_in_other_methods": {"Hartree–Fock": 3}, "next_configuration_eV": 0.5, "starts_tried": 17}, {"distance_Å": 1.3, "screening": 0.00309, "electrons": "34 σ, 32 π, 11 δ", "spin": 1, "S²": 0.75, "highest_filled_level_eV": -4.11, "dipole_D": -0.76, "spin_in_other_methods": {"Hartree–Fock": 5}, "next_configuration_eV": 0.49, "starts_tried": 21}, {"distance_Å": 1.4, "screening": 0.00214, "electrons": "34 σ, 32 π, 11 δ", "spin": 1, "S²": 0.75, "highest_filled_level_eV": -3.89, "dipole_D": -0.27, "spin_in_other_methods": {"Hartree–Fock": 5}, "next_configuration_eV": 0.25, "starts_tried": 22}, {"distance_Å": 1.5, "screening": 0.00145, "electrons": "33 σ, 34 π, 10 δ", "spin": 5, "S²": 8.76, "highest_filled_level_eV": -3.97, "dipole_D": 0.48, "spin_in_other_methods": {"LDA": 1, "PBE0": 3, "ωB97M-V": 3, "MP2": 1, "CCSD(T)": 1}, "next_configuration_eV": 0.04, "starts_tried": 20}, {"distance_Å": 1.6, "screening": 0.000926, "electrons": "33 σ, 34 π, 10 δ", "spin": 5, "S²": 8.76, "highest_filled_level_eV": -3.97, "dipole_D": 0.73, "spin_in_other_methods": {"LDA": 3, "ωB97M-V": 3, "MP2": 3, "CCSD(T)": 3}, "next_configuration_eV": 0.27, "starts_tried": 18}, {"distance_Å": 1.8, "screening": 0.000244, "electrons": "33 σ, 34 π, 10 δ", "spin": 5, "S²": 8.76, "highest_filled_level_eV": -4.16, "dipole_D": 1.3, "next_configuration_eV": 0.79, "starts_tried": 17}, {"distance_Å": 2.0, "screening": -0.000122, "electrons": "33 σ, 34 π, 10 δ", "spin": 5, "S²": 8.76, "highest_filled_level_eV": -4.49, "dipole_D": 2.05, "starts_tried": 16}, {"distance_Å": 2.2, "screening": -0.000304, "electrons": "33 σ, 34 π, 10 δ", "spin": 5, "S²": 8.77, "highest_filled_level_eV": -4.87, "dipole_D": 2.96, "starts_tried": 16}]}, "convergence_with_the_basis": [{"distance_Å": 0.45, "r²SCAN_eV": {"double_zeta": 3146.6, "triple_zeta": 3123.0, "quadruple_zeta": 3119.5}, "triple_over_quadruple_in_%": 0.1}, {"distance_Å": 0.9, "r²SCAN_eV": {"double_zeta": 282.6, "triple_zeta": 281.1, "quadruple_zeta": 279.9}, "triple_over_quadruple_in_%": 0.5}, {"distance_Å": 1.4, "r²SCAN_eV": {"double_zeta": 32.72, "triple_zeta": 32.37, "quadruple_zeta": 32.22}, "triple_over_quadruple_in_%": 0.5}, {"distance_Å": 1.8, "r²SCAN_eV": {"double_zeta": 2.912, "triple_zeta": 2.872, "quadruple_zeta": 2.853}, "triple_over_quadruple_in_%": 0.7}], "against_VASP": {"about": "How close VASP's PAW files can come. These are other runs than those above: r²SCAN without spin and with Fermi smearing of 0.3 eV, for the pair and its atoms, so that both codes treat spin and occupations alike. The values are free energies. VASP had its PBE-made files, a cubic box of 11 Å and the stated cutoff. Its error is against PySCF with all electrons, and includes those of its frozen cores, its overlapping spheres, its cutoff and its box, and that of PySCF's basis. The box's reached 3.5% in tests with Cs, at 3 eV. VASP's error is given as a percentage only where the all-electron repulsion is over 3 eV. A null is a run that didn't converge or finish, as VASP's may not where its spheres overlap far.", "values": [{"distance_Å": 1.0, "all_electrons_eV": 178.7, "VASP_eV": {"Br and Mo at 400 eV": 98.3, "Br and Mo_pv at 400 eV": 131.1, "Br_GW and Mo_sv_GW at 900 eV": 158.9}, "error_in_%": {"Br and Mo at 400 eV": -45.0, "Br and Mo_pv at 400 eV": -26.6, "Br_GW and Mo_sv_GW at 900 eV": -11.1}}, {"distance_Å": 1.1, "all_electrons_eV": 114.9, "VASP_eV": {"Br and Mo at 400 eV": 73.2, "Br and Mo_pv at 400 eV": 90.37, "Br_GW and Mo_sv_GW at 900 eV": 105.4}, "error_in_%": {"Br and Mo at 400 eV": -36.3, "Br and Mo_pv at 400 eV": -21.4, "Br_GW and Mo_sv_GW at 900 eV": -8.2}}, {"distance_Å": 1.2, "all_electrons_eV": 73.69, "VASP_eV": {"Br and Mo at 400 eV": 54.91, "Br and Mo_pv at 400 eV": 63.04, "Br_GW and Mo_sv_GW at 900 eV": 69.67}, "error_in_%": {"Br and Mo at 400 eV": -25.5, "Br and Mo_pv at 400 eV": -14.5, "Br_GW and Mo_sv_GW at 900 eV": -5.5}}, {"distance_Å": 1.3, "all_electrons_eV": 46.59, "VASP_eV": {"Br and Mo at 400 eV": 40.14, "Br and Mo_pv at 400 eV": 43.6, "Br_GW and Mo_sv_GW at 900 eV": 44.96}, "error_in_%": {"Br and Mo at 400 eV": -13.9, "Br and Mo_pv at 400 eV": -6.4, "Br_GW and Mo_sv_GW at 900 eV": -3.5}}, {"distance_Å": 1.4, "all_electrons_eV": 28.74, "VASP_eV": {"Br and Mo at 400 eV": 27.48, "Br and Mo_pv at 400 eV": 28.41, "Br_GW and Mo_sv_GW at 900 eV": 28.04}, "error_in_%": {"Br and Mo at 400 eV": -4.4, "Br and Mo_pv at 400 eV": -1.2, "Br_GW and Mo_sv_GW at 900 eV": -2.4}}, {"distance_Å": 1.5, "all_electrons_eV": 16.98, "VASP_eV": {"Br and Mo at 400 eV": 17.37, "Br and Mo_pv at 400 eV": 17.16, "Br_GW and Mo_sv_GW at 900 eV": 16.68}, "error_in_%": {"Br and Mo at 400 eV": 2.3, "Br and Mo_pv at 400 eV": 1.1, "Br_GW and Mo_sv_GW at 900 eV": -1.7}}, {"distance_Å": 1.6, "all_electrons_eV": 9.183, "VASP_eV": {"Br and Mo at 400 eV": 9.829, "Br and Mo_pv at 400 eV": 9.305, "Br_GW and Mo_sv_GW at 900 eV": 9.061}, "error_in_%": {"Br and Mo at 400 eV": 7.0, "Br and Mo_pv at 400 eV": 1.3, "Br_GW and Mo_sv_GW at 900 eV": -1.3}}, {"distance_Å": 1.8, "all_electrons_eV": 0.648, "VASP_eV": {"Br and Mo at 400 eV": 0.955, "Br and Mo_pv at 400 eV": 0.618, "Br_GW and Mo_sv_GW at 900 eV": 0.608}}, {"distance_Å": 2.0, "all_electrons_eV": -2.865, "VASP_eV": {"Br and Mo at 400 eV": -2.774, "Br and Mo_pv at 400 eV": -2.898, "Br_GW and Mo_sv_GW at 900 eV": -2.893}}, {"distance_Å": 2.2, "all_electrons_eV": -4.058, "VASP_eV": {"Br and Mo at 400 eV": -4.036, "Br and Mo_pv at 400 eV": -4.076, "Br_GW and Mo_sv_GW at 900 eV": -4.077}}]}, "run_times": ["a free atom's levels in PySCF, in r²SCAN and then Hartree–Fock, to choose its frozen core, 2 runs (1 atoms): 5 to 10 s each on 16 vCPUs (AMD EPYC).", "all-electron runs of a free atom in PySCF: a search of its configurations in r²SCAN, and then LDA, PBE0, ωB97M-V, Hartree–Fock, MP2 and CCSD(T), 2 runs (1 atoms): 13 to 209 s each on 16 vCPUs (AMD EPYC).", "all-electron runs of the pair at each distance in PySCF: a search of its configurations in r²SCAN, and then LDA, PBE0, ωB97M-V, Hartree–Fock, MP2 and CCSD(T) (2 atoms): 4,883 s on 32 vCPUs (AMD EPYC).", "a search of the pair's configurations, in all-electron Hartree–Fock in PySCF (2 atoms): 1,633 s on 16 vCPUs (AMD EPYC).", "all-electron runs of a free atom in PySCF, from each high-spin filling of its s and d orbitals: r²SCAN, LDA, PBE0, ωB97M-V, Hartree–Fock, MP2 and CCSD(T) (1 atoms): 227 s on 16 vCPUs (AMD EPYC).", "all-electron r²SCAN single points without spin in PySCF, of the pair and its atoms (2 atoms): 171 s on 16 vCPUs (AMD EPYC)."]}